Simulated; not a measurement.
{"formula": "Nb2W3Mo3", "space_group": "Immm", "property": "optical response and colour of a metal", "method": {"name": "r²SCAN", "program": "dft", "known_error": "In our tests on 21 metals, its reflectance near 633 nm missed the measured one by 4 percentage points in the median, but by 19 to 28 in copper, TiN and AuAl₂, and in an earlier test by 38 in VN."}, "notes": ["The spectrum is that of independent particles, without local fields or spin–orbit coupling. The free electrons' damping isn't calculated, but taken as 0.1 eV. The transitions between bands are smeared by 0.1 eV, and their lifetimes, which would smooth peaks and dips, are left out.", "A reflectance is a flat surface's at normal incidence, and the colour is that of its mirror reflection in daylight. They and ε are means over polarisations. The film is free-standing and has that mean ε, and the sunlight is AM1.5G. The sphere is far smaller than the wavelength, and a value for a range is a mean over photon energy.", "The lowest plasmon is taken as the first energy at which ε₁ rises through zero with an ε₂ under 2, or under 5 if that zero is sharp. The strongest peak of energy loss can lie far higher. Over 8 eV ε₁ often grazes zero, so the plasmon can be many eV wide, and another zero could have counted. Its energy hasn't been tested against measurement."], "values": {"unscreened_plasma_energy_of_free_electrons_eV": 7.3, "least_unscreened_plasma_energy_over_polarisations_eV": 6.94, "polarisation_of_plasmon_and_onset": "none, as they are those of the mean ε", "lowest_plasmon_eV": 10.65, "interband_onset_eV": null, "reflectance_percent": {"450 nm": 57, "550 nm": 56, "633 nm": 59, "650 nm": 60}, "permittivity_at_633_nm": {"ε1": -2.7, "ε2": 24}, "interband_ε2": {"0.5 eV": 24, "0.75 eV": 20, "1 eV": 31, "1.25 eV": 34, "1.5 eV": 33, "2 eV": 23, "3 eV": 21, "5 eV": 24}, "plasmonic_quality_−ε1/ε2_at_633_nm": 0.11, "colour_CIELAB": {"L*": 80, "a*": 1, "b*": 0, "C*": 1}, "sunlight_absorbed_by_an_opaque_piece_percent": 35, "daylight_through_a_10_nm_film_percent": 18, "width_of_hyperbolic_range_eV": 0.0, "absorption_of_a_small_sphere_in_water_um2_per_um3": {"400 to 700 nm": 11, "700 to 1350 nm": 4.0}, "mean_interband_ε2_from_800_to_2500_nm": 28}, "structure": {"cell": {"a": 4.513, "b": 4.503, "c": 12.806}, "sites": [["Nb", "4i", 0, 0, 0.2497], ["W", "2a", 0, 0, 0], ["W", "4j", 0.5, 0, 0.3784], ["Mo", "2c", 0.5, 0.5, 0], ["Mo", "4j", 0.5, 0, 0.123]], "relaxed_in": "r²SCAN", "starting_structure": "a calculated one from the Alexandria database"}, "ground_state": {"method": "r²SCAN", "program": "dft", "energy_above_hull_meV_per_atom": 28, "magnetic_order": "none"}, "notes_on_the_results": {"notes": ["The free electrons' plasma energy is 7.30 eV (7.5 along a, 7.5 along b and 6.9 along c). The mean ε₁ first rises through zero at 2.09 eV, but with an ε₂ of 24 that is too damped to count as a plasmon. The lowest zero that is sharp, or has little loss, is the plasmon at 10.65 eV.", "Up to 8 eV, the mean ε₂ of the transitions between bands has local peaks of 34 at 1.2 eV and 25 at 4.8 eV. It is already over 1 at 0.3 eV, the lowest energy that is looked at, so no onset is given. A clear window, in which it stays under 1 just above the plasmon, is looked for only where the plasmon lies under 5 eV.", "At 633 nm, depending on the polarisation, it reflects 60% along a, 60% along b and 57% along c, a contrast of 3 points.", "The absorption of a small sphere of it in water has no strong, clear peak between 0.5 and 5 eV, but rises to 22 μm² per μm³ by 5 eV. The sphere's plasmon needs ε₁ near −3.5 and a small ε₂.", "From 1.97 eV to 2.11 eV, ε₁ is negative for one polarisation and positive for another, and that is the widest of several such stretches. But to count as hyperbolic it has to be larger in size than ε₂ in both, and no such range is 0.05 eV wide. Within that stretch it comes nearest at 2.07 eV, where ε is −0.90 + 23i along a, −1.1 + 23i along b and 1.0 + 25i along c."]}, "run_times": {"this_property": ["r²SCAN single point with independent-particle optics (8 atoms, 480 k-points, 240-point k-mesh for the optics, 136 bands, k·p interpolation between the k-points): 2.6 min on 4 vCPUs (AMD EPYC)."]}}